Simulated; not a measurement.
{"formula": "Cs2(O2)Br", "space_group": "C2/m", "property": "refractive index and optical absorption", "method": {"name": "r²SCAN+rVV10 by independent particles, moved to HSE06's gap, without excitons, local fields, phonons or spin–orbit coupling", "program": "dft", "known_error": "We have no test on magnets, and in our tests on 54 other crystals with direct gaps over 1.2 eV, it missed the refractive index measured below the gap by 3% on average."}, "notes": ["The onsets share the error of HSE06's gap. We have no test on such magnets, and in our tests on 44 magnetic insulators of 3d metals HSE06 missed the measured gap by 0.7 eV on average.", "The remaining notes are on the crystal's structure and ground state.", "Where the moments lie on non-metals, the gap in r²SCAN+rVV10 can be far narrower than a hybrid functional's.", "r²SCAN+rVV10 can choose the wrong magnetic order, or give one to a crystal that really has none."], "caution": "Some of these results are doubtful; see the notes after them.", "structure": {"cell": {"a": 7.748, "b": 5.202, "c": 8.14, "beta": 96.81}, "sites": [["Cs", "4i", 0.3309, 0, 0.7258], ["Br", "2a", 0, 0, 0], ["O", "4h", 0, 0.1277, 0.5]], "relaxed_in": "r²SCAN+rVV10", "starting_structure": "a calculated one from the Alexandria database"}, "values": {"refractive_index_at_long_wavelengths": 1.57, "electronic_permittivity": 2.48, "refractive_index_at_589_nm": 1.59, "refractive_index_at_589_nm_by_polarisation": {"at 39° from a": 1.56, "at 46° from c": 1.57, "along b": 1.64}, "birefringence_at_long_wavelengths": 0.078, "birefringence_at_589_nm": 0.083, "abbe_number": null, "onset_of_direct_absorption_at_1_per_μm_eV": 4.25, "onset_above_band_gap_eV": 1.51, "onset_of_direct_absorption_at_10_per_μm_eV": 6.55, "direct_absorption_at_589_nm_per_μm": 0, "efficiency_of_an_ideal_solar_cell_0.5_μm_thick_by_direct_absorption_percent": 0.3}, "ground_state": {"method": "r²SCAN+rVV10", "program": "dft", "energy_above_hull_meV_per_atom": 36, "magnetic_order": "antiferromagnetic", "kind_of_order_is_decided_in_this_method": false}, "notes_on_the_results": {"notes": ["Every transition is moved up by 1.72 eV, which makes the least direct gap 2.75 eV, as in HSE06. That is also its band gap, to within 0.02 eV.", "The transition across r²SCAN+rVV10's least direct gap is forbidden or nearly so: its Kane energy 2|p|²/m is under 0.01 eV. No transition at that point up to 3.0 eV higher has a mean Kane energy of 1 eV.", "Direct absorption that is under 1 per μm, but can still matter in a thick piece, begins at the least direct gap of 2.75 eV.", "Some polarisation reaches 1 per μm at 4.24 eV, but from 4.33 to 4.57 eV none does, and only at 4.79 eV do they all. The first polarisation lies at 3° from a and the last at 34° from a, 37° apart. In between, the strongest absorption falls back to 0.00 per μm, at 4.40 eV.", "Up to 10 eV, the mean ε₂, smoothed by 0.1 eV, has peaks of 0.34 at 4.9 eV, 0.36 at 6.6 eV, 3.0 at 7.4 eV and 2.0 at 8.2 eV.", "The mean index rises by 0.0130 from 656 to 486 nm, for an Abbe number of 45.4, which doesn't count, since the crystal absorbs at or near those wavelengths.", "Sunlight (AM1.5G) offers 3.6 mA/cm² above the band gap of 2.74 eV, of which a film 500 nm thick on a mirror, with no reflection at its front, absorbs 0.1. With only the radiative loss of a perfect absorber with that gap, a film's efficiency would be 0.3%. That is as uncertain as the absorption near the edge.", "The shift exceeds the gap that it corrects, so the strength of the absorption near the edge is uncertain. Where that absorption is strong, the index is uncertain too, even at long wavelengths. In a magnet one shift for all transitions is crude, and those within an ion's own shell, which colour many such crystals, are missing.", "A weaker band lies below the main absorption, and the onset at 1 per μm may be either's.", "The remaining notes are on the crystal's structure and ground state.", "The magnetic order is undecided, since the lowest states are too close to rank with confidence.", "The gap depends on the order: in r²SCAN+rVV10 and on the same k-points, another state, with a net moment of 1.0 μB per formula unit, has a gap that is 0.23 eV narrower."]}, "run_times": {"this_property": ["HSE06 single point with band energies (10 atoms, 36 k-points, bands at 3 k-points, spin-polarised): 26 s on 16 vCPUs (AMD EPYC).", "r²SCAN+rVV10 single point with independent-particle optics (10 atoms, 128 k-points, 94 bands, k·p interpolation between the k-points, spin-polarised): 37 s on 16 vCPUs (AMD EPYC).", "r²SCAN+rVV10 single point with independent-particle optics (10 atoms, 128 k-points, 1 k-point for the optics, 17 empty bands, spin-polarised): 49 s on 16 vCPUs (AMD EPYC).", "Together these used 30 vCPU-minutes."]}}